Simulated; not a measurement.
{"formula": "Ag2CrO4", "space_group": "Pnma", "property": "the gap in a hybrid whose share of exact exchange follows the crystal's screening", "method": {"name": "a dielectric-dependent hybrid, starting from the crystal as relaxed in r²SCAN", "program": "dft", "run_in": "DD-r²SCANH with spin–orbit coupling", "in_general": "DD-r²SCANH is r²SCAN with a share 1/ε∞ of exact exchange at every range. Elements beyond Ni bring spin–orbit coupling, except beside some lanthanides. Zero-point motion, narrowing wide gaps by up to 1 eV, is omitted. Allowing for both, over 39 solids (Riemelmoser et al., 2026, Nat. Commun. 17, 8323) its mean error was 0.1 eV for gaps under 4.5 eV and 0.4 above. HSE06 rivals it only below 2 eV. The DFT code gives the permittivity and the levels, and our own scripts find the band edges among them.", "caveats": ["This hybrid has no fitted number, but its authors chose r²SCAN as its base by agreement with measured band gaps, and this crystal may have been among those compared."]}, "notes": ["The DFT code calculated the crystal as relaxed in r²SCAN, with no atom moved, in the dielectric-dependent hybrid DD-r²SCANH, which here is r²SCAN with 16.0% exact exchange at every range."], "values": {"band_gap_by_DD-r²SCANH_in_eV": 2.62, "excess_of_the_least_direct_gap_over_the_band_gap_by_DD-r²SCANH_in_eV": 0.09, "electronic_permittivity_by_r²SCAN": 6.24}, "structure": {"cell": {"a": 10.028, "b": 6.942, "c": 5.51}, "sites": [["Ag", "4a", 0, 0, 0], ["Ag", "4c", 0.1355, 0.25, 0.5086], ["Cr", "4c", 0.3176, 0.25, 0.0223], ["O", "4c", 0.1534, 0.25, 0.0782], ["O", "4c", 0.3496, 0.25, 0.729], ["O", "8d", 0.1152, 0.5566, 0.6482]], "relaxed_in": "r²SCAN", "starting_structure": "a measured one from the Crystallography Open Database"}, "notes_on_the_results": {"notes": ["That share is the inverse of the electronic permittivity, which by perturbation theory in r²SCAN is 6.24, the mean of the principal values 5.95, 6.26 and 6.51.", "Band gap in DD-r²SCANH, with spin–orbit coupling: 2.62 eV, indirect, from Γ to the zone-boundary point k = (0, 0.5, 0.5). The least direct gap is 2.72 eV, at a point near k = (0, 0, 0.33). Without the coupling the band gap is 2.65 eV. The change that the coupling makes was found on a coarser k-mesh. Here k is in the reciprocal axes of the conventional cell."]}, "run_times": {"this_calculation": ["r²SCAN DFPT permittivity and Born charges with their ground state (28 atoms, 54 k-points, further k-points of its own for the field's response): 85 s on 16 vCPUs (AMD EPYC).", "r²SCAN-based global hybrid single point with band energies, 2 runs (28 atoms, bands at 7 k-points): 4.9 min (12 k-points) and 7.0 min (54 k-points) on 16 vCPUs.", "r²SCAN+SOC single point with band energies (28 atoms, 18 k-points, with a search for the band edges over many further k-points): 26 s on 16 vCPUs (Intel Xeon).", "r²SCAN-based global hybrid+SOC single point with band energies (28 atoms, 12 k-points, bands at 2 k-points): 20 min on 8 vCPUs (Intel Xeon).", "Together these used 6.3 vCPU-hours."]}}